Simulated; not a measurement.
{"formula": "SnS", "space_group": "Fddd", "property": "effective masses", "method": {"name": "r²SCAN+rVV10 without spin–orbit coupling or phonons, as the bare bands' conductivity masses, averaged over each edge's carriers at 300 K", "program": "The DFT code and BoltzTraP2 26.3.1"}, "notes": ["A carrier's mass is the harmonic mean over directions.", "The distance to the next band is the least at one k-point, among the states within 0.1 eV of the edge.", "Spin–orbit coupling on its heavy atoms can change the masses markedly.", "Coordinates of k are in the reciprocal axes of the conventional cell."], "caution": "Some of these results are doubtful; see the notes after them.", "structure": {"origin_choice": 2, "cell": {"a": 7.451, "b": 9.211, "c": 11.519}, "sites": [["Sn", "16e", 0.3801, 0.125, 0.125], ["S", "16f", 0.125, 0.3253, 0.125]], "relaxed_in": "r²SCAN+rVV10", "starting_structure": "a calculated one from the Alexandria database"}, "values": {"electron_mass_mₑ": 0.35, "electron_masses_by_direction_mₑ": {"along c": 0.19, "along a": 0.51, "along b": 0.69}, "electron_density_of_states_mass_mₑ": 0.96, "effective_density_of_conduction_states_at_300_K_per_cm3": 2.3e+19, "conduction_bottom_at": "near k = (0.94, 0, 0)", "distance_to_the_next_conduction_band_eV": 0.0, "hole_mass_mₑ": 0.23, "hole_masses_by_direction_mₑ": {"along c": 0.12, "along b": 0.31, "along a": 0.64}, "hole_density_of_states_mass_mₑ": 0.46, "effective_density_of_valence_states_at_300_K_per_cm3": 7.8e+18, "valence_top_at": "near k = (0.01, 0.87, 0.01)", "distance_to_the_next_valence_band_eV": 0.01}, "measured": ["Measured on SnS (Pnma): electron mass 0.45 m_e (density-of-states, approximate).", "Measured on SnS (orthorhombic, Pnma): electron mass 0.45 m_e (density-of-states).", "Measured on SnS (orthorhombic, Pnma): hole mass 0.95 m_e (density-of-states).", "Measured on SnS (orthorhombic, Pnma): hole mass 0.2 m_e (single crystal, in the basal plane, infrared free-carrier reflection)."], "ground_state": {"method": "r²SCAN+rVV10", "program": "dft", "energy_above_hull_meV_per_atom": 62, "magnetic_order": "none"}, "notes_on_the_results": {"notes": ["The gap of these bands, 0.27 eV, is well under HSE06's with spin–orbit coupling, 0.46, so a light band's mass is probably too light.", "The remaining notes are on the crystal's structure and ground state.", "The crystal lies 62 meV per atom above another structure of this formula, a measured one (COD 8104281) in space group Pnma.", "In r²SCAN+rVV10, a gap as narrow as this crystal's is often half the real one, or less."], "on_the_method": {"known_error": "These bands' gap is far from HSE06's, which our tests don't cover, and a light band's mass can then be off by a factor of two or more."}}, "run_times": {"this_property": ["r²SCAN+rVV10 single point with band energies, 2 runs (8 atoms, 144 k-points): 6 s (bands at 2 k-points) and 14 s (bands at 58 k-points) on 4 vCPUs (AMD EPYC).", "r²SCAN+rVV10 single point with band energies, 5 runs (8 atoms, 144 k-points): from 8 s (bands at 250 k-points) to 13 s (bands at 320 k-points) on 16 vCPUs (AMD EPYC), summing to 50 s.", "BoltzTraP2, band interpolation and Boltzmann transport (8 atoms, 4 bands, 784 irreducible k-points): 30 s on 4 vCPUs (AMD EPYC).", "Together these used 17 vCPU-minutes."]}}